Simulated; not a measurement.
{"material": "amorphous SiO₂/largely crystalline HfO₂ with an oxide layer of 50% Nb and 50% Sc, at 10.9×10¹⁴ cations/cm²", "family": "thinner and thicker dipole layers between amorphous silica and largely crystalline hafnia", "design": {"dopant": "Nb", "codopant": "Sc", "share": 50, "cations": 12}, "added_cations_1e14_per_cm2": {"Nb": 5.44, "Sc": 5.44}, "method": "Learned potentials made this structure. NEP89 quenched the two films, and PET-MAD relaxed them, and then, with every mass set to 25 u, melted the middle of the stack at 5000 K, held it at 3200 K for 4.5 ps, cooled it to 1400 K in 9 ps and then to 100 K, and relaxed it. r²SCAN at 500 eV (PAW, Γ point, dipole correction) then relaxed it for up to 12 steps, towards 0.12 eV/Å. Atoms tagged 0 stayed where the potentials put them, and those tagged 2 moved as one body. The undoped stacks' and crystalline oxides' values were calculated beforehand in the DFT code, with the same PAW files. A threshold shift is the vacuum step of a blank, which is the same stack with a layer of HfO₂, less this stack's. The blank's layer has as many cations as this one. What HSE06 adds to the blank is taken from a blank with eight. No cell was tested for whether bonds still join the silica to the hafnia.", "check_against_measurements": "At this dose the method failed its check. With La, Al and Y, mean shifts from the blank were 0.37 V off, where predicting no shift gives 0.29, though the three came out in the measured order. From the stack with no layer, which wasn't the check's zero, they were 0.20 V off. The measured values were interpolated or scaled from other doses, and the other elements and quantities are unchecked at this one. No measured shift was compared for Nb. Measured with Sc alone, in other stacks: −0.05 V for a whole film of its oxide, with fixed charge taken out (Adachi et al., ECS Transactions 11(4), 157, 2007).", "limits": "There is no silicon channel, gate metal or fixed charge, and the layer was put at the interface by hand. The potentials have no explicit long-range electrostatics. PET-MAD's energies favour large dipoles more than r²SCAN's do, so it probably exaggerates differences between layers. The slab's free faces can set its gap. The melt's height is fixed by an assumed volume for each oxide, which the added thickness mostly repeats.", "note": "This is one small glass. Its step scatters from glass to glass by 0.6 to 1.2 V, depending on the layer, so only the mean of many is a prediction. A state's shares are as the DFT code divides it among the atoms, and another division would give other shares.", "zero_of_the_shifts": "The blank only adds HfO₂ to HfO₂, which should shift nothing, yet its vacuum step lies 0.41 ± 0.05 V from that of the stack with no layer, for an unknown cause. So the zero of these shifts is unsure by about that much, and those from the blank were mostly more negative than the measured ones. This layer's mean shift is negative from the blank and positive from the stack with no layer, so the calculation doesn't show which way it moves a threshold.", "threshold_shift_of_all_cells_V": {"mean": -0.199, "standard_error": 0.065, "cells": 128, "mean_from_the_stack_with_no_layer": 0.211}, "r2SCAN": {"vacuum_step_hafnia_less_silica_eV": -1.039, "slab_gap_eV": 3.336, "highest_filled_state_shares": {"Si": 0.0, "O": 0.95, "Hf": 0.05, "Nb": 0.0, "Sc": 0.0}, "lowest_empty_state_shares": {"Si": 0.01, "O": 0.33, "Hf": 0.04, "Nb": 0.6, "Sc": 0.02}, "threshold_shift_V": -0.309, "largest_force_left_eV_per_angstrom": 0.107, "dopants": {"Nb": {"effective_coordination_number": 5.07, "oxygen_bond_angstrom": 1.94, "share_of_its_oxygens_on_Si": 0.17, "share_of_its_oxygens_on_Hf": 0.57}, "Sc": {"effective_coordination_number": 5.13, "oxygen_bond_angstrom": 2.094, "share_of_its_oxygens_on_Si": 0.41, "share_of_its_oxygens_on_Hf": 0.53}}, "Si_O_Si_bridges": 41, "oxygens_on_one_Si": 14, "O_O_bonds": 0}, "structure_from_the_learned_potentials": {"cell_angstrom": [10.5, 10.5, 31.0], "elements": "Si O Si Si Si O O O O Si O O Si O O O O O Si O O Si O O Si Si O Si O Si O O O O Si O O Si O Si O O O Si Si O Si Si Si O Si O O O Si O O O O O O O O Si O O O O O Si O O O Hf Hf Hf Hf Hf Hf O Hf O Hf O O O O O Hf Hf O O O O Hf O O O Hf O O O O O Hf O O O O Hf Hf Hf Hf O O O O O O O O Hf O Hf O O O Hf O O O O Hf O O O O Hf O Hf O O Hf O Nb Nb Nb O Sc O O O O O Sc O O O O O Sc O O O O O Nb O O O O O O Sc Sc O Nb O Nb Sc", "tags": "111101100011101111100011001001100010010001111001001111000110010000110111121221211111212122211222211112121211212212112211112112211122112222221222111111111111111111111111111111111111", "positions_angstrom": [[8.706, 9.044, 12.093], [3.379, 4.551, 17.234], [4.9, 8.819, 10.756], [2.524, 7.701, 9.659], [8.864, 7.868, 6.616], [0.074, 2.062, 12.108], [2.937, 5.418, 12.113], [5.533, 2.681, 6.953], [7.373, 4.471, 6.313], [2.384, 2.802, 9.169], [2.136, 9.354, 12.807], [9.218, 3.921, 10.55], [4.479, 4.949, 12.188], [10.433, 10.126, 8.844], [5.147, 10.383, 10.883], [8.782, 1.292, 10.03], [1.582, 7.391, 10.925], [3.559, 1.905, 9.897], [7.581, 7.487, 9.613], [9.747, 3.645, 5.665], [7.304, 3.575, 8.758], [9.928, 2.061, 6.045], [5.087, 5.87, 13.43], [7.72, 10.278, 11.75], [4.35, 5.27, 9.073], [6.373, 3.944, 7.464], [3.434, 8.957, 10.046], [0.784, 9.171, 7.832], [3.167, 4.187, 8.954], [1.6, 5.436, 13.042], [0.496, 4.659, 12.184], [6.188, 0.344, 5.935], [8.029, 0.079, 7.78], [1.421, 7.861, 8.518], [0.09, 3.403, 11.252], [2.064, 2.247, 7.706], [4.922, 0.519, 8.287], [8.872, 1.977, 13.993], [10.311, 8.581, 6.695], [8.949, 4.845, 6.446], [3.718, 6.763, 9.153], [10.351, 9.2, 12.035], [1.046, 6.974, 13.314], [8.473, 4.562, 9.296], [4.959, 1.094, 9.845], [1.906, 10.106, 7.149], [2.13, 1.106, 6.572], [7.652, 1.326, 11.21], [5.07, 1.144, 6.787], [5.334, 5.141, 7.805], [2.62, 10.156, 15.639], [6.074, 8.079, 9.868], [6.288, 1.881, 10.471], [7.663, 5.887, 9.738], [7.746, 10.481, 6.174], [3.649, 1.097, 5.989], [9.071, 6.394, 5.941], [4.997, 5.0, 10.638], [1.408, 2.655, 16.572], [9.815, 1.931, 7.674], [0.899, 1.515, 5.574], [7.63, 1.686, 15.098], [9.45, 4.824, 8.003], [9.256, 0.728, 8.613], [8.181, 7.773, 8.101], [7.981, 8.925, 5.735], [4.636, 3.558, 13.099], [8.004, 2.139, 12.575], [8.751, 1.072, 5.457], [1.187, 8.216, 12.251], [8.457, 7.986, 10.892], [1.092, 3.09, 10.02], [10.325, 3.637, 19.642], [6.994, 9.143, 25.114], [5.355, 7.26, 19.948], [8.744, 6.559, 24.015], [5.242, 1.307, 24.012], [3.182, 5.169, 21.425], [5.242, 6.556, 24.016], [8.958, 9.013, 20.462], [6.627, 4.575, 21.521], [5.216, 6.188, 21.838], [8.621, 2.53, 19.775], [3.861, 8.491, 18.341], [1.741, 10.438, 25.483], [7.719, 3.37, 17.986], [10.497, 5.15, 23.536], [1.591, 3.934, 21.486], [10.493, 9.146, 25.115], [1.742, 6.557, 24.019], [10.489, 10.4, 23.53], [3.632, 6.101, 19.674], [9.13, 6.6, 21.934], [3.491, 10.395, 23.528], [10.493, 3.893, 25.116], [6.994, 2.42, 23.724], [1.74, 2.744, 25.54], [4.696, 3.739, 21.481], [9.84, 9.169, 15.245], [1.622, 6.515, 21.915], [8.571, 3.941, 21.443], [8.744, 7.994, 25.542], [4.351, 2.534, 15.664], [5.242, 10.436, 25.485], [5.041, 10.102, 18.149], [10.494, 7.676, 23.724], [5.195, 1.921, 18.283], [2.932, 1.56, 12.341], [8.741, 10.436, 25.489], [3.363, 10.006, 21.493], [8.744, 1.308, 24.014], [3.493, 9.143, 25.113], [0.015, 7.991, 21.215], [1.742, 7.997, 25.543], [3.129, 2.953, 19.572], [5.996, 0.283, 16.54], [6.995, 10.393, 23.529], [3.492, 7.669, 23.727], [4.939, 1.069, 21.838], [8.409, 9.593, 16.422], [1.544, 1.043, 18.759], [6.483, 2.446, 16.67], [10.492, 2.428, 23.722], [2.957, 2.314, 17.59], [8.228, 0.681, 18.752], [6.994, 7.67, 23.725], [8.74, 5.186, 25.486], [10.316, 4.99, 21.27], [6.181, 8.226, 14.866], [6.648, 2.719, 20.424], [5.243, 2.744, 25.539], [3.489, 5.143, 23.533], [1.126, 2.113, 20.413], [4.696, 8.643, 21.168], [6.99, 5.144, 23.531], [3.492, 2.42, 23.725], [5.241, 5.185, 25.489], [3.491, 3.892, 25.116], [8.744, 2.744, 25.542], [1.74, 1.309, 24.011], [6.8, 5.665, 19.877], [5.243, 7.995, 25.539], [6.993, 3.892, 25.114], [1.742, 5.187, 25.495], [3.525, 6.389, 17.588], [10.268, 6.757, 17.682], [4.806, 2.161, 20.319], [10.19, 5.007, 17.227], [0.468, 4.016, 15.646], [8.472, 8.795, 13.692], [5.454, 6.54, 17.903], [10.332, 8.906, 18.281], [9.843, 0.615, 14.172], [2.46, 0.905, 14.63], [1.195, 0.656, 12.902], [1.18, 9.628, 16.076], [0.062, 6.534, 19.822], [10.16, 7.331, 15.889], [5.397, 0.503, 13.707], [1.983, 4.752, 14.46], [7.147, 5.434, 17.83], [8.403, 7.078, 18.029], [6.158, 4.396, 16.188], [1.685, 9.108, 20.573], [9.585, 3.309, 14.496], [1.788, 7.143, 17.703], [8.464, 9.365, 18.7], [3.263, 0.226, 17.046], [3.612, 9.054, 15.033], [3.951, 6.564, 15.651], [9.822, 1.402, 20.852], [6.516, 8.926, 18.969], [4.808, 8.197, 12.259], [4.413, 4.589, 15.195], [6.93, 10.165, 14.935], [3.961, 0.368, 19.718], [4.088, 1.743, 13.715], [2.021, 1.124, 21.876], [4.667, 7.741, 14.135], [1.768, 9.517, 18.478]]}, "structure_after_r2SCAN": {"cell_angstrom": [10.5, 10.5, 31.0], "elements": "Si O Si Si Si O O O O Si O O Si O O O O O Si O O Si O O Si Si O Si O Si O O O O Si O O Si O Si O O O Si Si O Si Si Si O Si O O O Si O O O O O O O O Si O O O O O Si O O O Hf Hf Hf Hf Hf Hf O Hf O Hf O O O O O Hf Hf O O O O Hf O O O Hf O O O O O Hf O O O O Hf Hf Hf Hf O O O O O O O O Hf O Hf O O O Hf O O O O Hf O O O O Hf O Hf O O Hf O Nb Nb Nb O Sc O O O O O Sc O O O O O Sc O O O O O Nb O O O O O O Sc Sc O Nb O Nb Sc", "tags": "111101100011101111100011001001100010010001111001001111000110010000110111121221211111212122211222211112121211212212112211112112211122112222221222111111111111111111111111111111111111", "positions_angstrom": [[8.68, 9.002, 12.08], [3.288, 4.464, 17.002], [4.872, 8.818, 10.649], [2.532, 7.712, 9.635], [8.864, 7.868, 6.616], [-0.014, 2.024, 12.076], [2.862, 5.277, 11.961], [5.533, 2.681, 6.953], [7.373, 4.471, 6.313], [2.384, 2.802, 9.169], [2.121, 9.275, 12.838], [9.177, 3.881, 10.519], [4.423, 4.881, 12.089], [10.433, 10.126, 8.844], [5.133, 10.369, 10.859], [8.775, 1.275, 10.026], [1.621, 7.395, 10.913], [3.572, 1.922, 9.886], [7.569, 7.48, 9.59], [9.747, 3.645, 5.665], [7.304, 3.575, 8.758], [9.928, 2.061, 6.045], [4.956, 5.806, 13.334], [7.712, 10.242, 11.716], [4.35, 5.27, 9.073], [6.373, 3.944, 7.464], [3.419, 9.009, 9.919], [0.784, 9.171, 7.832], [3.167, 4.187, 8.954], [1.57, 5.339, 12.947], [0.4, 4.632, 12.13], [6.188, 0.344, 5.935], [8.029, 0.079, 7.78], [1.421, 7.861, 8.518], [0.038, 3.356, 11.215], [2.064, 2.247, 7.706], [4.922, 0.519, 8.287], [8.762, 1.904, 13.968], [10.311, 8.581, 6.695], [8.949, 4.845, 6.446], [3.718, 6.763, 9.153], [10.337, 9.14, 12.046], [1.072, 6.877, 13.266], [8.461, 4.566, 9.284], [4.952, 1.09, 9.829], [1.906, 10.106, 7.149], [2.13, 1.106, 6.572], [7.624, 1.291, 11.18], [5.07, 1.144, 6.787], [5.334, 5.141, 7.805], [2.504, 10.114, 15.428], [6.073, 8.1, 9.787], [6.279, 1.864, 10.433], [7.644, 5.883, 9.726], [7.746, 10.481, 6.174], [3.649, 1.097, 5.989], [9.071, 6.394, 5.941], [5.029, 4.99, 10.587], [1.077, 2.863, 16.5], [9.815, 1.931, 7.674], [0.899, 1.515, 5.574], [7.496, 1.591, 15.02], [9.45, 4.824, 8.003], [9.256, 0.728, 8.613], [8.181, 7.773, 8.101], [7.981, 8.925, 5.735], [4.55, 3.466, 12.934], [7.927, 2.103, 12.543], [8.751, 1.072, 5.457], [1.179, 8.152, 12.258], [8.449, 7.96, 10.869], [1.079, 3.054, 10.014], [10.0, 3.538, 19.362], [6.681, 9.008, 24.803], [5.165, 7.082, 19.698], [8.431, 6.424, 23.704], [4.929, 1.173, 23.702], [2.888, 5.033, 21.113], [4.929, 6.422, 23.705], [8.811, 8.919, 20.066], [6.343, 4.416, 21.245], [4.947, 6.048, 21.55], [8.306, 2.403, 19.537], [3.41, 8.413, 17.884], [1.428, 10.303, 25.173], [7.409, 3.25, 17.809], [10.184, 5.016, 23.225], [1.281, 3.836, 21.195], [10.18, 9.011, 24.804], [1.429, 6.423, 23.709], [10.177, 10.265, 23.22], [3.379, 6.029, 19.407], [8.805, 6.494, 21.629], [3.178, 10.26, 23.218], [10.18, 3.759, 24.806], [6.681, 2.286, 23.414], [1.428, 2.609, 25.229], [4.396, 3.614, 21.209], [9.676, 9.081, 15.313], [1.316, 6.403, 21.604], [8.287, 3.799, 21.209], [8.431, 7.86, 25.231], [4.136, 2.473, 15.474], [4.929, 10.301, 25.174], [4.697, 9.989, 17.873], [10.181, 7.541, 23.414], [4.923, 1.822, 18.079], [2.77, 1.426, 12.191], [8.428, 10.302, 25.178], [3.051, 9.862, 21.189], [8.431, 1.173, 23.704], [3.18, 9.009, 24.802], [-0.254, 7.892, 20.994], [1.43, 7.863, 25.232], [2.836, 2.875, 19.316], [5.725, 0.197, 16.325], [6.682, 10.259, 23.218], [3.179, 7.535, 23.416], [4.63, 0.902, 21.546], [8.055, 9.502, 16.283], [1.182, 0.998, 18.455], [6.23, 2.338, 16.485], [10.179, 2.293, 23.411], [2.696, 2.355, 17.314], [7.84, 0.598, 18.507], [6.681, 7.536, 23.415], [8.427, 5.051, 25.176], [10.0, 4.882, 20.976], [6.067, 8.113, 14.658], [6.353, 2.546, 20.232], [4.93, 2.609, 25.228], [3.176, 5.008, 23.222], [0.808, 2.017, 20.134], [4.346, 8.486, 20.805], [6.677, 5.01, 23.22], [3.179, 2.286, 23.415], [4.928, 5.05, 25.178], [3.178, 3.757, 24.806], [8.431, 2.61, 25.231], [1.427, 1.175, 23.7], [6.582, 5.489, 19.605], [4.93, 7.86, 25.229], [6.68, 3.757, 24.804], [1.43, 5.052, 25.185], [3.273, 6.338, 17.348], [9.899, 6.668, 17.49], [4.5, 2.029, 20.051], [9.371, 4.986, 16.989], [0.176, 4.197, 15.525], [8.411, 8.739, 13.655], [5.228, 6.462, 17.678], [10.036, 8.856, 17.73], [9.729, 0.55, 14.152], [2.262, 0.908, 14.498], [1.035, 0.56, 12.83], [1.128, 9.43, 15.838], [-0.264, 6.46, 19.541], [9.893, 7.161, 15.624], [5.271, 0.502, 13.534], [1.91, 4.619, 14.35], [6.996, 5.313, 17.531], [8.061, 7.138, 17.858], [5.994, 4.301, 15.957], [1.358, 9.002, 20.25], [9.439, 3.269, 14.422], [1.405, 6.638, 17.396], [8.089, 9.275, 18.385], [3.0, 0.28, 16.839], [3.654, 9.128, 14.935], [3.714, 6.551, 15.429], [9.529, 1.272, 20.582], [6.168, 8.845, 18.739], [4.697, 8.106, 12.094], [4.224, 4.535, 15.033], [6.737, 10.092, 14.755], [3.607, 0.246, 19.429], [3.929, 1.695, 13.541], [1.713, 1.0, 21.569], [4.516, 7.703, 13.979], [1.445, 9.546, 18.185]]}, "run_times": ["melt and quench of 2 cells with the learned potential PET-MAD, 64 runs (180 atoms): 2,268 to 5,567 s each on 4 vCPUs (AMD EPYC, Intel Xeon).", "r²SCAN relaxation, 128 runs (180 atoms): 93 to 1,139 s each on 16 vCPUs (AMD EPYC, Intel Xeon).", "HSE06 single point, 4 runs (180 atoms): 490 to 1,133 s each on 16 vCPUs (AMD EPYC, Intel Xeon)."]}